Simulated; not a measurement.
{"formula": "CeNiC2", "space_group": "Amm2", "property": "the elastic constants, and the bulk, shear and Young's moduli", "method": {"name": "small strains, starting from the crystal as relaxed in revTPSS", "program": "VASP 6.6.1", "run_in": "revTPSS", "as_run": ["VASP strained the relaxed crystal, in revTPSS."], "in_general": "The cell is strained slightly along each independent direction, its atoms are relaxed, and the elastic constants are read from the stresses, in the ground state's own method and magnetic order. The moduli are Hill's means for a dense polycrystal at 0 K. They say how a perfect crystal gives at first, and nothing of when it yields or breaks. Our DFT code, VASP or ABINIT gives the forces and stresses, and our own scripts fit the constants to them. Outside our DFT code they also relax the atoms, and they correct VASP's stress for its cutoff."}, "notes": ["VASP strained the relaxed crystal, in revTPSS."], "values": {"bulk_modulus_in_GPa": null, "shear_modulus_in_GPa": null, "Young's_modulus_in_GPa": null}, "structure": {"cell": {"a": 3.778, "b": 4.506, "c": 5.995}, "sites": [["Ce", "2a", 0, 0, 0], ["Ni", "2b", 0.5, 0, 0.3964], ["C", "4e", 0.5, 0.1547, 0.7047]], "relaxed_in": "revTPSS", "starting_structure": "a calculated one from the Materials Project"}, "notes_on_the_results": {"notes": ["Stiffness: no result. A strained cell's calculation didn't finish."]}, "run_times": {"this_calculation": ["The learned potential PET-OMat, finite-difference Hessian to precondition DFT's relaxation (8 atoms): 9 s on 4 vCPUs (AMD EPYC).", "VASP, revTPSS relaxation in a fixed cell for the elastic constants, unfinished (8 atoms, 15×15×15 k-mesh, spin-polarised): 5.0 h on 32 vCPUs (Intel Xeon).", "Together these used 160 vCPU-hours."]}}